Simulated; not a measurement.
{"formula": "Cr3NiPt12", "space_group": "P4/mmm", "property": "orbital make-up of the electronic states", "method": {"name": "r²SCAN, with Löwdin's projections of the states", "program": "our DFT code", "known_error": "In our tests on 61 crystals, our DFT code and VASP agreed within 0.05 eV on a centre and 1 point on a share nine times in ten, but another choice of orbitals often changes a share by 10 to 60% of itself, and typically moves a centre by 0.1 eV, or by 0.3 for an early metal's d and 0.7 for a metal's p."}, "notes": ["Our DFT code projects the states on free atoms' orbitals, made orthogonal by Löwdin's method, and our own script averages over energy, so counts and shares are approximate.", "A shell's centre is the mean energy of the middle 80% of its filled states, over all its element's atoms, and its marks are the means around their 10% and 90% points. Its count includes its share of the bonds, so a formally empty shell has one too.", "Energies are from the Fermi level, and states are counted down to −12 eV, or −17 for Cr 3d. A shell may have gaps between its marks, so its centre is a mean and needn't be a level. Weight in a distant band can pull a mark far out, and the centre too.", "Densities of states are of both spins, and are converged to about 5%, except beside narrow peaks and in dips. Those at the Fermi level are averaged over about 0.1 eV, so beside a steep edge they take in its tail.", "The rest of the states lies in shells that aren't named, such as most elements' outer s, or in no orbital, as between the atoms. Most metals' empty p shells aren't projected on, so their neighbours' counts and shares take in part of that weight.", "These states are calculated without spin–orbit coupling, which would split Pt 5d.", "The remaining notes are on the crystal's structure and ground state.", "r²SCAN puts the magnetic metals Cr, Fe and Co too low in energy beside many of their compounds, so one that has been made can seem unstable, most of all where that element is among its competing phases.", "A non-collinear magnetic order, of which none was calculated, may be lower.", "r²SCAN can give a metal moments that are too large, or that the real one lacks, and can choose the wrong order."], "structure": {"cell": {"a": 3.892, "c": 15.544}, "sites": [["Cr", "1a", 0, 0, 0], ["Cr", "2g", 0, 0, 0.2528], ["Ni", "1b", 0, 0, 0.5], ["Pt", "1c", 0.5, 0.5, 0], ["Pt", "1d", 0.5, 0.5, 0.5], ["Pt", "2h", 0.5, 0.5, 0.2518], ["Pt", "4i", 0, 0.5, 0.1262], ["Pt", "4i", 0, 0.5, 0.3771]], "relaxed_in": "r²SCAN", "starting_structure": "a guess, made by putting other elements into another crystal's structure, and relaxing or resizing it with learned potentials"}, "values": {"filled_shells": {"Cr 3d": {"electrons_per_atom": 4.9, "centre_eV": -2.24, "lower_mark_eV": -5.4, "upper_mark_eV": -0.4}, "Ni 3d": {"electrons_per_atom": 8.7, "centre_eV": -1.97, "lower_mark_eV": -4.1, "upper_mark_eV": -0.5}, "Pt 5d": {"electrons_per_atom": 8.9, "centre_eV": -3.67, "lower_mark_eV": -6.1, "upper_mark_eV": -1.0}}, "states_at_the_fermi_level_per_eV_per_atom": 1.23, "mean_states_per_eV_per_atom_in_ranges_from_the_fermi_level": {"−1.5 to 0 eV": 1.12, "−0.3 to 0 eV": 1.2, "0 to 0.3 eV": 1.16, "0 to 1.5 eV": 0.54}, "shares_at_the_fermi_level_percent": {"Pt 5d": 66, "Cr 3d": 19, "Ni 3d": 9, "the rest": 6}, "states_at_the_fermi_level_per_eV_per_atom_of_its_element": {"Cr 3d": 1.24, "Ni 3d": 1.84, "Pt 5d": 1.07}}, "ground_state": {"method": "r²SCAN", "program": "our DFT code", "energy_above_hull_meV_per_atom": 2, "magnetic_order": "antiferromagnetic"}, "notes_on_the_results": {"notes": ["Within 1.5 eV of the Fermi level the density of states, per eV and atom and averaged over about 0.1 eV, is highest (1.27) at +0.05 eV. Within 1.5 eV of the Fermi level it is lowest (0.11) at +1.40 eV."]}, "run_times": {"this_property": ["Our DFT code, r²SCAN single point with density of states (32 atoms, 147 k-points, 720-point k-mesh for the density of states, spin-polarised): 5.2 min on 16 vCPUs (Intel Xeon)."]}}